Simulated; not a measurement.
{"material": "Ag(111) on TiSi₂(010) (C54 structure)", "family": "metal films on silicides and a germanide", "design": {"metal": "Ag(111)", "substrate": "TiSi2(010)"}, "interface": "Ag(111) on TiSi₂(010) (C54 structure)", "metal_structure": "fcc", "model": "A clean film on a clean face, at 0 K. It is strained to a common cell with at least six of its atoms to a layer, and never to a smaller one or a multiple of that, even where the two lattices match, so it usually meets the face at many different sites. The work of adhesion is the work to part them, or twice the metal's surface energy if that is less. The contact angle follows from it by the Young–Dupré equation.", "method": "r²SCAN+rVV10 with PAW at 450 eV, in the DFT code. The learned potential PET-MAD searched for the face's reconstruction and the film's placing, and DFT relaxed the lowest that it found, with the ceramic's lower half held and the film's outer layers rigid. There is no dipole correction. Each material's crystal and surface energy, and an insulator's band edges, were calculated once beforehand, and aren't among this design's timed runs.", "check_against_measurements": {"summary": "No measurement of wetting was found for these crystals, so the values are unchecked. On insulating oxides and halides, the same method's changes were 0.73 J/m² off, against 0.84 for predicting none.", "properties": {}}, "caution": "Some of these results are doubtful; see the notes after them.", "work_of_adhesion_J_per_m2": 2.11, "work_to_part_J_per_m2": 2.11, "work_to_part_before_sides_relax_J_per_m2": 2.49, "work_to_part_by_PET_MAD_J_per_m2": 1.72, "given_back_as_sides_relax_J_per_m2": {"film": 0.29, "ceramic": 0.09}, "contact_angle_degrees": 45, "metal_surface_energy_J_per_m2": 1.24, "ceramic_surface_energy_mean_of_both_faces_J_per_m2": 2.17, "first_layer_above_highest_ceramic_atom_angstrom": 1.78, "first_layer_to_nearest_ceramic_atom": {"Ag–Si": {"least_angstrom": 2.51, "mean_angstrom": 2.59, "film_atoms": 17, "film_atoms_near_the_least": 17, "near_means_within_angstrom": 0.35}, "Ag–Ti": {"least_angstrom": 2.86, "mean_angstrom": 3.03, "film_atoms": 17, "film_atoms_near_the_least": 17, "near_means_within_angstrom": 0.35}}, "in_the_top_angstrom_of_a_cell_of_the_bare_face": "1 Si and 1 Ti", "area_angstrom2": 121.9, "film_principal_strains": [0.0414, -0.0429], "angle_as_laid_between_film_shortest_in_plane_bond_and_face_shortest_repeat_degrees": 25.2, "k_mesh": [5, 1, 1], "crystals": ["TiSi₂ is indexed in Fddd, with a = 4.771 Å, b = 8.210 Å, c = 8.514 Å, as DFT relaxed it. It started from the Crystallography Open Database's entry 1532210, which PET-MAD relaxed first."], "structure_relaxed_by_PET_MAD": {"cell_angstrom": [[2.385, 4.257, 0.0], [-21.468, 12.771, 0.0], [0.0, 0.0, 27.324]], "elements": ["Si", "Si", "Si", "Si", "Si", "Si", "Ti", "Ti", "Ti", "Ti", "Ti", "Ti", "Si", "Si", "Si", "Si", "Si", "Si", "Si", "Si", "Si", "Si", "Si", "Si", "Ti", "Ti", "Ti", "Ti", "Ti", "Ti", "Si", "Si", "Si", "Si", "Si", "Si", "Si", "Si", "Si", "Si", "Si", "Si", "Ti", "Ti", "Ti", "Ti", "Ti", "Ti", "Si", "Si", "Si", "Si", "Si", "Si", "Si", "Si", "Si", "Si", "Si", "Si", "Ti", "Ti", "Ti", "Ti", "Ti", "Ti", "Si", "Si", "Si", "Si", "Si", "Si", "Ag", "Ag", "Ag", "Ag", "Ag", "Ag", "Ag", "Ag", "Ag", "Ag", "Ag", "Ag", "Ag", "Ag", "Ag", "Ag", "Ag", "Ag", "Ag", "Ag", "Ag", "Ag", "Ag", "Ag", "Ag", "Ag", "Ag", "Ag", "Ag", "Ag", "Ag", "Ag", "Ag", "Ag", "Ag", "Ag", "Ag", "Ag", "Ag", "Ag", "Ag", "Ag", "Ag", "Ag", "Ag", "Ag", "Ag", "Ag", "Ag", "Ag", "Ag", "Ag", "Ag", "Ag", "Ag", "Ag", "Ag", "Ag", "Ag", "Ag", "Ag", "Ag", "Ag", "Ag", "Ag", "Ag", "Ag", "Ag"], "positions_angstrom": [[-11.724, 8.292, 5.5], [-14.11, 12.55, 5.5], [-4.568, 4.036, 5.5], [-6.954, 8.292, 5.5], [-18.88, 12.55, 5.5], [0.202, 4.036, 5.5], [-15.542, 10.589, 6.058], [-17.927, 14.846, 6.058], [-8.386, 6.332, 6.058], [-10.771, 10.589, 6.058], [-1.23, 2.076, 6.058], [-3.615, 6.332, 6.058], [-14.252, 8.518, 6.697], [-16.638, 12.775, 6.697], [-7.096, 4.261, 6.697], [-9.482, 8.518, 6.697], [-21.408, 12.775, 6.697], [-2.326, 4.261, 6.697], [-13.16, 10.682, 7.199], [-17.93, 10.682, 7.199], [-6.004, 6.425, 7.199], [-10.774, 6.425, 7.199], [1.152, 2.168, 7.199], [-3.618, 2.168, 7.199], [-11.954, 8.536, 8.166], [-14.34, 12.792, 8.166], [-4.798, 4.279, 8.166], [-7.184, 8.536, 8.166], [-19.11, 12.792, 8.166], [-0.028, 4.279, 8.166], [-15.505, 10.642, 8.786], [-17.89, 14.899, 8.786], [-8.349, 6.386, 8.786], [-10.734, 10.642, 8.786], [-1.193, 2.128, 8.786], [-3.578, 6.386, 8.786], [-11.951, 12.769, 9.347], [-16.715, 12.776, 9.344], [-4.79, 8.52, 9.346], [-9.563, 8.517, 9.341], [2.367, 4.262, 9.344], [-2.404, 4.264, 9.344], [-13.142, 10.644, 10.091], [-17.905, 10.65, 10.07], [-5.983, 6.398, 10.084], [-10.755, 6.392, 10.07], [1.178, 2.136, 10.079], [-3.594, 2.141, 10.084], [-11.953, 8.509, 10.954], [-14.328, 12.776, 10.996], [-4.786, 4.272, 10.966], [-7.186, 8.521, 10.986], [-19.097, 12.776, 10.978], [-0.013, 4.267, 10.96], [-15.532, 10.648, 11.316], [-17.894, 14.9, 11.385], [-8.391, 6.391, 11.378], [-10.782, 10.636, 11.392], [-1.203, 2.137, 11.4], [-3.607, 6.402, 11.405], [-11.931, 12.8, 12.117], [-16.712, 12.763, 12.117], [-4.784, 8.545, 12.12], [-9.584, 8.51, 12.114], [-19.101, 17.02, 12.115], [-2.393, 4.277, 12.114], [-13.222, 10.775, 12.753], [-15.51, 14.873, 12.686], [-6.04, 6.463, 12.704], [-8.402, 10.64, 12.68], [-20.251, 14.86, 12.7], [-1.214, 6.417, 12.709], [-8.63, 12.13, 14.724], [-6.211, 13.522, 14.802], [-6.117, 10.729, 14.22], [-11.044, 13.402, 14.784], [-8.65, 14.928, 14.19], [-15.164, 13.303, 14.729], [-13.076, 14.936, 14.017], [-17.752, 14.817, 14.207], [-15.322, 16.272, 14.826], [-20.203, 16.296, 14.783], [-17.734, 17.601, 14.742], [-20.21, 21.962, 14.764], [-20.227, 19.142, 14.174], [-22.704, 23.497, 14.196], [-22.701, 20.698, 14.749], [-25.206, 24.986, 14.761], [-25.126, 22.061, 14.794], [-8.079, 13.579, 17.052], [-7.903, 10.78, 17.115], [-5.415, 12.238, 17.11], [-10.715, 14.867, 17.1], [-10.569, 12.044, 17.092], [-13.394, 16.062, 17.036], [-13.227, 13.339, 16.875], [-16.125, 17.38, 17.162], [-13.571, 18.841, 17.101], [-18.814, 18.606, 17.071], [-16.186, 20.098, 17.018], [-21.402, 19.782, 17.023], [-18.926, 21.329, 17.18], [-24.12, 20.99, 17.152], [-21.653, 22.53, 17.049], [-26.794, 22.273, 17.061], [-24.221, 23.748, 17.072], [-7.202, 14.968, 19.471], [-7.062, 12.213, 19.471], [-6.922, 9.459, 19.471], [-9.868, 16.22, 19.471], [-9.728, 13.465, 19.471], [-12.534, 17.472, 19.471], [-12.394, 14.717, 19.471], [-15.2, 18.724, 19.471], [-15.06, 15.969, 19.471], [-17.866, 19.976, 19.471], [-17.726, 17.221, 19.471], [-20.532, 21.228, 19.471], [-20.392, 18.473, 19.471], [-23.198, 22.48, 19.471], [-23.058, 19.726, 19.471], [-25.864, 23.732, 19.471], [-25.724, 20.978, 19.471], [-8.792, 12.13, 21.824], [-6.267, 13.632, 21.824], [-6.126, 10.878, 21.824], [-11.458, 13.382, 21.824], [-8.933, 14.884, 21.824], [-14.124, 14.634, 21.824], [-11.599, 16.136, 21.824], [-16.79, 15.886, 21.824], [-14.265, 17.388, 21.824], [-19.456, 17.138, 21.824], [-16.931, 18.64, 21.824], [-19.737, 22.647, 21.824], [-19.597, 19.892, 21.824], [-22.403, 23.899, 21.824], [-22.263, 21.144, 21.824], [-25.069, 25.151, 21.824], [-24.929, 22.396, 21.824]]}, "structure_relaxed_by_DFT": {"cell_angstrom": [[2.385, 4.257, 0.0], [-21.468, 12.771, 0.0], [0.0, 0.0, 27.324]], "elements": ["Si", "Si", "Si", "Si", "Si", "Si", "Ti", "Ti", "Ti", "Ti", "Ti", "Ti", "Si", "Si", "Si", "Si", "Si", "Si", "Si", "Si", "Si", "Si", "Si", "Si", "Ti", "Ti", "Ti", "Ti", "Ti", "Ti", "Si", "Si", "Si", "Si", "Si", "Si", "Si", "Si", "Si", "Si", "Si", "Si", "Ti", "Ti", "Ti", "Ti", "Ti", "Ti", "Si", "Si", "Si", "Si", "Si", "Si", "Si", "Si", "Si", "Si", "Si", "Si", "Ti", "Ti", "Ti", "Ti", "Ti", "Ti", "Si", "Si", "Si", "Si", "Si", "Si", "Ag", "Ag", "Ag", "Ag", "Ag", "Ag", "Ag", "Ag", "Ag", "Ag", "Ag", "Ag", "Ag", "Ag", "Ag", "Ag", "Ag", "Ag", "Ag", "Ag", "Ag", "Ag", "Ag", "Ag", "Ag", "Ag", "Ag", "Ag", "Ag", "Ag", "Ag", "Ag", "Ag", "Ag", "Ag", "Ag", "Ag", "Ag", "Ag", "Ag", "Ag", "Ag", "Ag", "Ag", "Ag", "Ag", "Ag", "Ag", "Ag", "Ag", "Ag", "Ag", "Ag", "Ag", "Ag", "Ag", "Ag", "Ag", "Ag", "Ag", "Ag", "Ag", "Ag", "Ag", "Ag", "Ag", "Ag", "Ag"], "positions_angstrom": [[-11.724, 8.292, 5.5], [-14.11, 12.55, 5.5], [-4.568, 4.036, 5.5], [-6.954, 8.292, 5.5], [-18.88, 12.55, 5.5], [0.202, 4.036, 5.5], [-15.542, 10.589, 6.058], [-17.927, 14.846, 6.058], [-8.386, 6.332, 6.058], [-10.771, 10.589, 6.058], [-1.23, 2.076, 6.058], [-3.615, 6.332, 6.058], [-14.252, 8.518, 6.697], [-16.638, 12.775, 6.697], [-7.096, 4.261, 6.697], [-9.482, 8.518, 6.697], [-21.408, 12.775, 6.697], [-2.326, 4.261, 6.697], [-13.16, 10.682, 7.199], [-17.93, 10.682, 7.199], [-6.004, 6.425, 7.199], [-10.774, 6.425, 7.199], [1.152, 2.168, 7.199], [-3.618, 2.168, 7.199], [-11.954, 8.536, 8.166], [-14.34, 12.792, 8.166], [-4.798, 4.279, 8.166], [-7.184, 8.536, 8.166], [-19.11, 12.792, 8.166], [-0.028, 4.279, 8.166], [-15.505, 10.642, 8.786], [-17.89, 14.899, 8.786], [-8.349, 6.386, 8.786], [-10.734, 10.642, 8.786], [-1.193, 2.128, 8.786], [-3.578, 6.386, 8.786], [-11.947, 12.766, 9.363], [-16.711, 12.775, 9.364], [-4.784, 8.517, 9.37], [-9.558, 8.516, 9.368], [2.37, 4.258, 9.37], [-2.398, 4.261, 9.372], [-13.135, 10.633, 10.084], [-17.901, 10.642, 10.067], [-5.978, 6.389, 10.081], [-10.75, 6.388, 10.064], [1.181, 2.129, 10.076], [-3.59, 2.133, 10.086], [-11.937, 8.513, 10.911], [-14.312, 12.778, 10.963], [-4.776, 4.267, 10.906], [-7.173, 8.52, 10.921], [-19.084, 12.773, 10.912], [-0.001, 4.262, 10.901], [-15.52, 10.653, 11.338], [-17.883, 14.898, 11.425], [-8.388, 6.394, 11.422], [-10.786, 10.647, 11.422], [-1.199, 2.133, 11.438], [-3.605, 6.4, 11.44], [-11.916, 12.82, 12.108], [-16.703, 12.767, 12.107], [-4.776, 8.548, 12.115], [-9.568, 8.526, 12.106], [-19.09, 17.027, 12.11], [-2.384, 4.279, 12.11], [-13.234, 10.826, 12.757], [-15.493, 14.871, 12.69], [-6.036, 6.466, 12.699], [-8.428, 10.68, 12.671], [-20.265, 14.881, 12.696], [-1.224, 6.429, 12.71], [-8.629, 12.151, 14.7], [-6.21, 13.538, 14.774], [-6.12, 10.735, 14.191], [-11.031, 13.424, 14.76], [-8.648, 14.944, 14.201], [-15.16, 13.312, 14.699], [-13.07, 14.944, 14.043], [-17.75, 14.825, 14.186], [-15.318, 16.281, 14.796], [-20.192, 16.31, 14.756], [-17.721, 17.603, 14.706], [-20.211, 21.95, 14.727], [-20.226, 19.139, 14.188], [-22.709, 23.498, 14.188], [-22.705, 20.707, 14.727], [-25.221, 25.0, 14.725], [-25.132, 22.057, 14.764], [-8.073, 13.595, 16.998], [-7.884, 10.796, 17.058], [-5.4, 12.252, 17.056], [-10.707, 14.877, 17.063], [-10.548, 12.047, 17.033], [-13.389, 16.065, 16.981], [-13.219, 13.352, 16.818], [-16.125, 17.394, 17.101], [-13.574, 18.846, 17.049], [-18.815, 18.618, 17.007], [-16.168, 20.106, 16.956], [-21.38, 19.801, 16.965], [-18.919, 21.345, 17.12], [-24.104, 21.015, 17.104], [-21.639, 22.552, 16.987], [-26.788, 22.298, 16.997], [-24.19, 23.773, 17.001], [-7.205, 14.971, 19.368], [-7.065, 12.217, 19.368], [-6.925, 9.462, 19.368], [-9.871, 16.223, 19.368], [-9.731, 13.469, 19.368], [-12.537, 17.475, 19.368], [-12.397, 14.721, 19.368], [-15.203, 18.727, 19.368], [-15.063, 15.973, 19.368], [-17.869, 19.979, 19.368], [-17.729, 17.225, 19.368], [-20.535, 21.231, 19.368], [-20.395, 18.477, 19.368], [-23.201, 22.483, 19.368], [-23.061, 19.729, 19.368], [-25.867, 23.735, 19.368], [-25.727, 20.981, 19.368], [-8.796, 12.133, 21.721], [-6.27, 13.636, 21.721], [-6.13, 10.881, 21.721], [-11.461, 13.385, 21.721], [-8.936, 14.888, 21.721], [-14.127, 14.637, 21.721], [-11.602, 16.14, 21.721], [-16.793, 15.889, 21.721], [-14.268, 17.392, 21.721], [-19.459, 17.141, 21.721], [-16.934, 18.644, 21.721], [-19.74, 22.65, 21.721], [-19.6, 19.896, 21.721], [-22.406, 23.902, 21.721], [-22.266, 21.148, 21.721], [-25.072, 25.154, 21.721], [-24.932, 22.4, 21.721]]}, "notes_on_the_results": {"warnings": ["The first layer's atoms have moved sideways against one another by 0.7 Å in rms, so that layer has turned or rearranged under the rest of the film, and the results are for that structure. In PET-MAD this placing takes 1.72 J/m² to part, against a median of 1.70 for all 16."]}, "run_times": ["search of a film's placings with PET-MAD (140 atoms): 152 s on 16 vCPUs (Intel Xeon).", "r²SCAN+rVV10 relaxation of a slab, 6 runs (68 to 140 atoms): 83 to 995 s each on 16 vCPUs (AMD EPYC, Intel Xeon)."]}